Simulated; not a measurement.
{"material": "amorphous SiO₂/largely crystalline HfO₂ with an oxide layer of 50% Gd and 50% La", "family": "dipole layers between amorphous silica and largely crystalline hafnia", "design": {"dopant": "La", "codopant": "Gd", "share": 50}, "added_cations_1e14_per_cm2": {"Gd": 3.63, "La": 3.63}, "method": "Learned potentials made this structure. NEP89 quenched the two films, and PET-MAD relaxed them, and then, with every mass set to 25 u, melted the middle of the stack at 5000 K, held it at 3200 K for 4.5 ps, cooled it to 1400 K in 9 ps and then to 100 K, and relaxed it. r²SCAN in VASP at 420 eV (PAW, Γ point, dipole correction) then relaxed it for up to 12 steps, towards 0.12 eV/Å. Atoms tagged 0 stayed where the potentials put them, and those tagged 2 moved as one body. A threshold shift is the vacuum step of a blank, which is the same stack with a layer of HfO₂, less this stack's. The learned potential is poor for open 4f shells, so it melted Y in place of Gd, and only the DFT relaxation tells the two apart. There Gd is trivalent, with its 4f electrons held in the core, so their levels are left out of the gap. Our DFT code has no PAW file of Eu, Gd or Yb with 4f in the core, so VASP calculated these cells. The undoped ones are our DFT code's.", "check_against_measurements": "This method missed its check: for six elements, differences between mean shifts were 0.32 V off, where 0.25 was allowed and predicting no change gives 0.44. That supports a large change's direction, and not its size. The other quantities are unchecked. Measured with Gd alone, in other stacks: about −0.35 V from a cap of unknown dose, though +0.11 V without the gate's silicon overlayer (Caraveo-Frescas et al., Applied Physics Letters, 2012).", "limits": "There is no silicon channel, gate metal or fixed charge, and the layer was put at the interface by hand. The potentials have no explicit long-range electrostatics. PET-MAD's energies favour large dipoles more than r²SCAN's do, so it probably exaggerates differences between layers. The slab's free faces can set its gap. The melt's height is fixed by an assumed volume for each oxide, which the added thickness mostly repeats.", "note": "This is one small glass. Its step scatters from glass to glass by 0.6 to 1.2 V, depending on the layer, so only the mean of many is a prediction. A state's shares are of its weight inside VASP's PAW spheres, and another division would give other shares.", "zero_of_the_shifts": "The blank only adds HfO₂ to HfO₂, which should shift nothing, yet its vacuum step lies 0.26 ± 0.05 V from that of the stack with no layer, for an unknown cause. So the zero of these shifts is unsure by about that much, and those from the blank were mostly more negative than the measured ones.", "threshold_shift_of_all_cells_V": {"mean": -0.617, "standard_error": 0.077, "cells": 128, "mean_from_the_stack_with_no_layer": -0.352}, "r2SCAN": {"vacuum_step_hafnia_less_silica_eV": -0.042, "slab_gap_eV": 2.774, "highest_filled_state_shares": {"Si": 0.0, "O": 0.95, "Hf": 0.01, "Gd": 0.01, "La": 0.03}, "lowest_empty_state_shares": {"Si": 0.44, "O": 0.55, "Hf": 0.0, "Gd": 0.0, "La": 0.0}, "threshold_shift_V": -1.354, "largest_force_left_eV_per_angstrom": 0.847, "dopants": {"Gd": {"effective_coordination_number": 5.63, "oxygen_bond_angstrom": 2.28, "share_of_its_oxygens_on_Si": 0.48, "share_of_its_oxygens_on_Hf": 0.52}, "La": {"effective_coordination_number": 5.18, "oxygen_bond_angstrom": 2.403, "share_of_its_oxygens_on_Si": 0.53, "share_of_its_oxygens_on_Hf": 0.53}}, "Si_O_Si_bridges": 40, "oxygens_on_one_Si": 15, "O_O_bonds": 0}, "structure_from_the_learned_potentials": {"cell_angstrom": [10.5, 10.5, 29.0], "elements": "Si O O Si O O O O O O O O O O Si O O O O Si O Si O Si O O O Si O O Si O Si Si O O O O O Si O O Si Si Si Si Si O O O O O O Si Si O O O Si Si Si Si O O O O O O Si Si O O O O Hf O O Hf Hf O O Hf O O O O O Hf Hf O O Hf Hf O O Hf O O O O O Hf O O O Hf Hf Hf O O Hf O O O Hf O O O O O O O O Hf O Hf Hf Hf Hf O O O O O O O O Hf Hf Hf Hf O O O O Gd Gd La O La O O La O La O Gd O O O Gd O O O", "tags": "10011111001101001000000010101101100110010001010000011001001111001111100122122122222111111222112121112121222112121222112211221121211122121222111111111111111111111111", "positions_angstrom": [[5.197, 4.391, 9.332], [6.033, 1.217, 6.129], [3.886, 8.082, 8.445], [2.886, 4.34, 11.596], [1.172, 0.951, 11.91], [9.739, 5.964, 12.089], [10.263, 0.501, 9.206], [6.527, 3.773, 9.917], [4.447, 2.524, 7.855], [1.002, 2.716, 5.092], [3.248, 2.861, 12.139], [8.024, 1.5, 10.398], [8.086, 0.843, 7.814], [1.125, 8.275, 9.365], [3.244, 1.565, 8.385], [6.092, 9.52, 7.661], [1.278, 4.322, 11.428], [9.304, 9.105, 7.863], [6.905, 5.936, 5.857], [1.547, 9.244, 5.696], [5.449, 5.414, 8.108], [9.769, 4.477, 8.324], [0.288, 3.91, 7.224], [2.596, 6.413, 5.819], [3.807, 0.387, 11.808], [10.462, 9.365, 5.416], [9.563, 9.013, 10.678], [6.982, 0.121, 6.831], [3.378, 5.595, 12.465], [3.854, 4.526, 10.15], [2.14, 1.703, 5.707], [8.991, 3.644, 11.325], [3.209, 7.154, 13.0], [4.805, 9.402, 8.632], [7.857, 9.764, 5.763], [9.106, 3.036, 8.726], [1.689, 7.506, 13.36], [8.753, 5.523, 7.634], [1.642, 5.239, 5.221], [2.593, 1.454, 11.486], [5.622, 3.816, 5.956], [9.032, 7.354, 5.8], [8.516, 5.862, 6.07], [9.244, 8.359, 15.602], [4.952, 2.414, 6.305], [10.221, 9.311, 9.248], [9.152, 8.893, 6.228], [4.192, 6.049, 5.799], [2.104, 0.169, 5.155], [2.278, 7.878, 5.114], [9.487, 4.816, 5.209], [2.775, 1.857, 9.871], [10.119, 2.428, 13.937], [5.515, 5.344, 6.472], [2.284, 7.912, 8.196], [5.28, 9.472, 10.169], [2.138, 6.531, 7.374], [2.01, 1.713, 7.343], [8.948, 1.452, 9.016], [10.333, 3.405, 15.21], [10.198, 4.76, 11.204], [7.533, 2.954, 11.048], [3.814, 0.082, 8.223], [1.738, 9.137, 7.299], [10.32, 5.192, 9.624], [9.797, 8.994, 14.172], [6.668, 2.7, 12.331], [3.741, 8.118, 11.775], [4.642, 9.468, 11.68], [0.465, 4.179, 5.634], [3.65, 2.209, 5.357], [5.684, 9.629, 12.88], [7.408, 10.131, 23.842], [2.16, 3.12, 23.859], [7.549, 8.413, 19.855], [2.16, 10.124, 23.847], [4.603, 6.616, 23.908], [2.503, 8.403, 19.764], [6.032, 3.12, 22.368], [9.847, 3.123, 23.905], [7.407, 3.127, 23.835], [0.787, 10.125, 22.375], [9.849, 6.627, 23.899], [9.071, 1.411, 18.299], [3.721, 1.414, 14.782], [8.81, 9.932, 19.755], [6.396, 1.265, 18.408], [5.247, 3.169, 18.324], [7.764, 4.926, 19.803], [2.159, 6.627, 23.858], [4.603, 3.114, 23.903], [0.789, 3.126, 22.384], [2.56, 4.819, 19.74], [9.116, 4.923, 18.114], [10.172, 4.874, 22.09], [5.119, 10.088, 18.313], [2.196, 8.372, 21.896], [3.6, 10.165, 19.731], [6.269, 10.104, 20.265], [1.198, 1.612, 18.168], [7.444, 8.374, 21.89], [10.489, 6.499, 18.451], [10.17, 8.376, 22.084], [1.153, 4.86, 18.248], [2.199, 4.877, 21.902], [8.702, 8.375, 23.472], [3.452, 1.367, 23.481], [7.778, 1.306, 19.85], [3.964, 4.809, 18.148], [7.446, 4.882, 21.886], [2.472, 1.434, 19.762], [4.602, 10.117, 23.906], [1.155, 8.244, 18.287], [9.849, 10.125, 23.898], [8.699, 1.375, 23.469], [7.442, 1.375, 21.884], [1.572, 10.258, 16.247], [6.318, 6.597, 20.232], [10.171, 1.378, 22.085], [4.916, 1.368, 22.084], [3.569, 6.657, 19.856], [1.123, 10.165, 20.21], [4.921, 4.871, 22.093], [3.451, 8.366, 23.481], [6.358, 3.168, 20.16], [5.103, 6.576, 18.316], [8.699, 4.874, 23.473], [2.487, 1.54, 16.235], [6.033, 10.12, 22.373], [1.072, 3.131, 20.222], [8.014, 7.373, 15.237], [5.625, 6.484, 16.403], [2.196, 1.379, 21.896], [4.919, 8.368, 22.09], [6.509, 4.933, 18.287], [7.409, 6.626, 23.852], [8.88, 3.184, 19.996], [0.79, 6.625, 22.381], [6.038, 6.621, 22.378], [3.454, 4.868, 23.486], [10.233, 3.145, 18.456], [3.796, 8.341, 17.859], [1.035, 6.575, 20.238], [3.655, 3.067, 19.935], [6.354, 8.402, 18.26], [5.496, 1.3, 13.621], [10.345, 7.889, 12.374], [7.665, 4.996, 16.067], [5.633, 10.296, 16.371], [9.366, 0.786, 12.875], [3.816, 1.531, 17.845], [7.502, 0.802, 14.323], [2.13, 8.133, 15.958], [8.871, 9.61, 16.597], [5.973, 8.408, 15.183], [9.333, 2.851, 16.423], [7.615, 1.21, 16.439], [9.779, 4.887, 15.002], [6.254, 3.039, 16.487], [10.316, 7.4, 16.433], [10.469, 10.21, 18.19], [8.859, 6.864, 19.612], [3.97, 7.477, 14.37], [1.344, 3.116, 15.785]]}, "structure_after_r2SCAN": {"cell_angstrom": [10.5, 10.5, 29.0], "elements": "Si O O Si O O O O O O O O O O Si O O O O Si O Si O Si O O O Si O O Si O Si Si O O O O O Si O O Si Si Si Si Si O O O O O O Si Si O O O Si Si Si Si O O O O O O Si Si O O O O Hf O O Hf Hf O O Hf O O O O O Hf Hf O O Hf Hf O O Hf O O O O O Hf O O O Hf Hf Hf O O Hf O O O Hf O O O O O O O O Hf O Hf Hf Hf Hf O O O O O O O O Hf Hf Hf Hf O O O O Gd Gd La O La O O La O La O Gd O O O Gd O O O", "tags": "10011111001101001000000010101101100110010001010000011001001111001111100122122122222111111222112121112121222112121222112211221121211122121222111111111111111111111111", "positions_angstrom": [[5.271, 4.507, 9.406], [6.033, 1.217, 6.129], [3.886, 8.082, 8.445], [2.955, 4.551, 11.623], [1.539, 0.94, 11.954], [9.524, 5.934, 11.942], [10.172, 0.45, 9.344], [6.635, 3.89, 9.887], [4.447, 2.524, 7.855], [1.002, 2.716, 5.092], [3.34, 3.066, 12.109], [7.936, 1.546, 10.384], [8.086, 0.843, 7.814], [1.118, 8.247, 9.339], [3.244, 1.565, 8.385], [6.092, 9.52, 7.661], [1.348, 4.575, 11.472], [9.304, 9.105, 7.863], [6.905, 5.936, 5.857], [1.547, 9.244, 5.696], [5.449, 5.414, 8.108], [9.769, 4.477, 8.324], [0.288, 3.91, 7.224], [2.596, 6.413, 5.819], [4.173, 0.646, 11.714], [10.462, 9.365, 5.416], [9.604, 8.878, 10.779], [6.982, 0.121, 6.831], [3.505, 5.815, 12.446], [3.921, 4.692, 10.184], [2.14, 1.703, 5.707], [9.144, 3.525, 11.286], [3.261, 7.385, 12.901], [4.805, 9.402, 8.632], [7.857, 9.764, 5.763], [9.107, 3.025, 8.703], [1.719, 7.653, 13.217], [8.753, 5.523, 7.634], [1.642, 5.239, 5.221], [2.869, 1.61, 11.495], [5.622, 3.816, 5.956], [9.032, 7.354, 5.8], [8.516, 5.862, 6.07], [9.584, 8.933, 15.445], [4.952, 2.414, 6.305], [10.189, 9.237, 9.325], [9.152, 8.893, 6.228], [4.192, 6.049, 5.799], [2.104, 0.169, 5.155], [2.278, 7.878, 5.114], [9.487, 4.816, 5.209], [2.85, 1.945, 9.866], [10.521, 2.94, 13.634], [5.515, 5.344, 6.472], [2.284, 7.912, 8.196], [5.406, 9.516, 10.109], [2.138, 6.531, 7.374], [2.01, 1.713, 7.343], [8.905, 1.45, 9.044], [10.771, 3.963, 14.86], [10.231, 4.777, 11.192], [7.591, 3.032, 11.035], [3.814, 0.082, 8.223], [1.738, 9.137, 7.299], [10.375, 5.152, 9.605], [10.475, 9.5, 14.221], [6.659, 2.965, 12.28], [3.797, 8.366, 11.694], [4.818, 9.631, 11.617], [0.465, 4.179, 5.634], [3.65, 2.209, 5.357], [5.915, 9.721, 12.778], [7.847, 10.653, 23.508], [2.599, 3.642, 23.526], [7.948, 8.958, 19.526], [2.599, 10.646, 23.514], [5.042, 7.139, 23.575], [2.931, 8.915, 19.442], [6.471, 3.642, 22.034], [10.286, 3.646, 23.572], [7.846, 3.649, 23.502], [1.226, 10.647, 22.042], [10.288, 7.149, 23.566], [9.487, 1.972, 17.995], [3.881, 1.646, 14.507], [9.199, 10.483, 19.508], [6.804, 1.771, 18.077], [5.677, 3.677, 18.017], [8.196, 5.443, 19.503], [2.599, 7.149, 23.524], [5.042, 3.637, 23.57], [1.228, 3.648, 22.051], [2.993, 5.338, 19.427], [9.55, 5.432, 17.864], [10.612, 5.396, 21.756], [5.526, 10.608, 17.941], [2.635, 8.894, 21.562], [4.013, 10.669, 19.333], [6.663, 10.608, 19.927], [1.615, 2.175, 17.91], [7.883, 8.896, 21.557], [10.898, 7.01, 18.216], [10.61, 8.898, 21.75], [1.574, 5.381, 17.969], [2.638, 5.399, 21.569], [9.141, 8.897, 23.139], [3.891, 1.889, 23.147], [8.173, 1.838, 19.532], [4.409, 5.322, 17.855], [7.885, 5.404, 21.553], [2.919, 1.956, 19.453], [5.042, 10.639, 23.572], [1.59, 8.718, 17.975], [10.288, 10.647, 23.565], [9.138, 1.897, 23.136], [7.882, 1.897, 21.55], [1.834, 10.852, 16.093], [6.725, 7.137, 19.887], [10.61, 1.9, 21.752], [5.355, 1.89, 21.751], [4.003, 7.191, 19.499], [1.572, 10.676, 19.9], [5.36, 5.393, 21.76], [3.891, 8.889, 23.148], [6.78, 3.656, 19.842], [5.54, 7.07, 18.032], [9.138, 5.396, 23.139], [2.807, 2.077, 16.0], [6.473, 10.643, 22.04], [1.502, 3.666, 19.92], [8.488, 8.012, 14.66], [6.172, 6.87, 16.119], [2.635, 1.902, 21.562], [5.359, 8.89, 21.757], [6.936, 5.406, 18.009], [7.848, 7.148, 23.518], [9.298, 3.705, 19.712], [1.229, 7.147, 22.048], [6.477, 7.143, 22.045], [3.894, 5.39, 23.152], [10.663, 3.681, 18.2], [4.269, 8.838, 17.428], [1.489, 7.108, 19.944], [4.081, 3.584, 19.608], [6.77, 8.926, 17.895], [5.796, 1.426, 13.605], [10.1, 7.776, 12.688], [8.13, 5.469, 15.803], [6.008, 10.873, 15.966], [9.886, 1.049, 12.745], [4.231, 2.055, 17.521], [7.976, 1.052, 14.054], [2.296, 8.74, 15.585], [9.084, 10.092, 16.447], [6.24, 8.776, 15.031], [9.763, 3.466, 16.102], [8.061, 1.772, 16.127], [10.248, 5.469, 14.605], [6.639, 3.562, 16.151], [10.473, 7.86, 16.329], [10.858, 10.728, 17.964], [9.257, 7.398, 19.32], [4.09, 7.838, 14.218], [1.772, 3.69, 15.457]]}, "run_times": ["melt and quench of 2 cells with the learned potential PET-MAD, 64 runs (164 atoms): 2,233 to 5,214 s each on 4 vCPUs (AMD EPYC, Intel Xeon).", "r²SCAN relaxation in VASP, 128 runs (164 atoms): 1,324 to 6,794 s each on 16 vCPUs (AMD EPYC, Intel Xeon).", "HSE06 single point in VASP, 4 runs (164 atoms): 1,535 to 2,508 s each on 16 vCPUs (AMD EPYC)."]}